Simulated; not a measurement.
{"formula": "GeS", "space_group": "Pnma", "property": "lattice thermal conductivity", "of": {"temperature_K": 600}, "method": {"name": "the phonons' Boltzmann equation with three-phonon, four-phonon and isotope scattering, and wave-like tunnelling between branches, on forces from r²SCAN+rVV10", "program": "The DFT code, phono3py 4.13 and FourPhonon 1.3, with our own scripts for the force constants", "known_error": "In our test of r²SCAN+rVV10 near 300 K on 14 crystals of layers or chains, and none of molecules, it was typically a factor of 1.4 from the measured value, and mostly too high."}, "notes": ["The conductivity is a mean over directions, for the perfect lattice as it is at 0 K, whether or not that survives to this temperature.", "The force constants were fitted to the forces in 140 randomly displaced supercells, with Born charges found by perturbation theory with r²SCAN.", "Across weak bonds the value is the least sure: in three layered crystals, other random supercells moved it by 11 to 24%, and the ratio of the best direction to the worst by up to 37%.", "The strongest bonds set the cubic forces' share, which says little of a loosely held atom.", "The carriers' medians are weighted by the heat that each mode carries, and that of the free path needn't be the product of the other two. These medians follow whichever modes still carry the heat, so more scattering can raise them.", "The carriers' speed along a direction is only its part that way, and the figures that name no direction are of the mean.", "Branches are counted from the lowest at each wavevector.", "The phonons' mesh has 1,275 wavevectors, and a listed mode's share of the heat is that of all its equivalent wavevectors together. The modes nearest Γ also stand for the longer waves that the mesh misses, so their shares, and those of the lowest frequencies, depend on the mesh. The four-phonon rates are sampled at random, so the lifetime and share of a mode that is scattered mostly that way can be far off.", "Tunnelling between branches is in the conductivity, and is left out of the shares of the heat and of the medians. Tunnelling isn't calculated again for any figure in grains, with one isotope or without four-phonon scattering.", "The grains' walls are taken to scatter every phonon.", "Wavevectors q are in the reciprocal axes of the conventional cell.", "The remaining notes are on the crystal's structure and ground state.", "The gap in r²SCAN+rVV10 is typically 20 to 30% too narrow, by our tests."], "structure": {"cell": {"a": 10.573, "b": 3.605, "c": 4.424}, "sites": [["Ge", "4c", 0.1244, 0.25, 0.1302], ["S", "4c", 0.3476, 0.25, 0.9902]], "relaxed_in": "r²SCAN+rVV10", "starting_structure": "a measured one from the Crystallography Open Database"}, "values": {"conductivity_W_per_m_K": 2.7, "conductivity_by_axis_W_per_m_K": {"a": 0.97, "b": 5.2, "c": 2.0}, "isotopically_pure_conductivity_W_per_m_K": 2.8, "conductivity_in_100_nm_grains_W_per_m_K": 2.3, "lattice_thermal_diffusivity_mm2_per_s": 1.4, "isochoric_heat_capacity_MJ_per_m3_K": 1.93, "heat_carriers": {"median_free_path_nm": 11, "median_speed_km_per_s": 2.0, "median_lifetime_ps": 4.9, "percent_of_heat_capacity_that_carries_half_the_heat": 2.8}, "heat_carriers_along_the_best_direction": {"median_speed_km_per_s": 1.9, "median_lifetime_ps": 4.4, "percent_of_heat_capacity_that_carries_half_the_heat": 2.8}, "heat_carriers_along_the_worst_direction": {"median_speed_km_per_s": 1.5, "median_lifetime_ps": 11, "percent_of_heat_capacity_that_carries_half_the_heat": 0.27}, "frequency_below_which_heat_is_carried_cm-1": {"50%": 60, "90%": 126}, "percent_of_heat_by_frequency_cm-1": {"0 to 25": 16, "25 to 50": 25, "50 to 75": 22, "75 to 100": 17, "100 to 125": 10, "125 to 150": 5, "150 to 175": 0, "175 to 200": 0, "200 to 225": 0, "225 to 250": 1, "over 250": 4}, "percent_of_heat_by_branch": {"1": 19, "2": 17, "3": 15, "4": 5, "5": 14, "6": 9, "7 to 24": 20}, "modes_that_carry_the_most_heat": [{"branch": 3, "at": "q = (0, 0, 1/15)", "equivalent_wavevectors": 2, "frequency_cm-1": 16, "speed_km_per_s": 3.1, "lifetime_ps": 100, "percent_of_heat": 2.6}, {"branch": 2, "at": "q = (0, 1/17, 0)", "equivalent_wavevectors": 2, "frequency_cm-1": 17, "speed_km_per_s": 3.1, "lifetime_ps": 45, "percent_of_heat": 1.2}, {"branch": 3, "at": "q = (0, 1/17, 0)", "equivalent_wavevectors": 2, "frequency_cm-1": 27, "speed_km_per_s": 4.8, "lifetime_ps": 18, "percent_of_heat": 1.2}, {"branch": 3, "at": "q = (1/5, 0, 0)", "equivalent_wavevectors": 2, "frequency_cm-1": 20, "speed_km_per_s": 3.0, "lifetime_ps": 35, "percent_of_heat": 1.1}, {"branch": 2, "at": "q = (0, 0, 1/15)", "equivalent_wavevectors": 2, "frequency_cm-1": 16, "speed_km_per_s": 3.1, "lifetime_ps": 42, "percent_of_heat": 1.1}, {"branch": 3, "at": "q = (0, 1/17, 1/15)", "equivalent_wavevectors": 4, "frequency_cm-1": 36, "speed_km_per_s": 4.7, "lifetime_ps": 9.5, "percent_of_heat": 1.0}, {"branch": 3, "at": "q = (1/5, 1/17, 0)", "equivalent_wavevectors": 4, "frequency_cm-1": 33, "speed_km_per_s": 3.9, "lifetime_ps": 12, "percent_of_heat": 1.0}, {"branch": 1, "at": "q = (1/5, 0, 1/15)", "equivalent_wavevectors": 4, "frequency_cm-1": 17, "speed_km_per_s": 2.0, "lifetime_ps": 44, "percent_of_heat": 0.9}], "heat_capacity_weighted_anharmonic_linewidth_percent_of_frequency": 2.9, "cubic_forces_at_classical_thermal_displacements_percent_of_harmonic": 25, "four_phonon_percent_of_heat_carrying_phonons_scattering": 15, "tunnelling_percent_of_conductivity": 8}, "ground_state": {"method": "r²SCAN+rVV10", "program": "dft", "energy_above_hull_meV_per_atom": 20, "magnetic_order": "none"}, "notes_on_the_results": {"notes": ["The conductivity would be 21% higher without four-phonon scattering, and 6% lower in the relaxation-time approximation.", "Our own correction for the longest sound waves, which phono3py's mesh samples poorly, gives 7% of the conductivity.", "A separate calculation of its harmonic spectrum, by frozen waves, found no imaginary mode at its own wavevectors."]}, "run_times": {"this_property": ["Drawing of randomly displaced supercells: 1 s on 4 vCPUs (AMD EPYC).", "r²SCAN+rVV10 single point, 104 runs: from 4 s (24 atoms, 20 k-points) to 16 s (40 atoms, 18 k-points) on 16 vCPUs (AMD EPYC), summing to 16 min.", "r²SCAN+rVV10 single point, 40 runs: from 8 s to 19 s (both of those: 24 atoms, 12 k-points) on 4 vCPUs (AMD EPYC), summing to 9.3 min.", "r²SCAN DFPT permittivity and Born charges with their ground state (8 atoms, 120 k-points, 576-point k-mesh for the density and further k-points of its own for the field's response): 35 s on 16 vCPUs (AMD EPYC).", "phono3py and FourPhonon, phonon Boltzmann transport with three-phonon scattering and randomly sampled four-phonon processes, after a fit of force constants to given forces (8 atoms, 1,275 three-phonon q-points): 2.4 min on 16 vCPUs (AMD EPYC).", "Together these used 5.6 vCPU-hours."]}}